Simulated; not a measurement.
{"formula": "Al3AsSe3", "space_group": "Cm", "property": "Pockels effect", "method": {"name": "r²SCAN perturbation theory for χ⁽²⁾, the Raman tensors and the Born charges, and r²SCAN+rVV10 finite displacements for the vibrations at Γ, in a clamped cell at 0 K and at low optical frequency", "program": "The DFT code for χ⁽²⁾, the Raman tensors and the refractive indices for the vibrations, the Born charges and the clamped permittivity for the crystal's structure, with our own scripts for combining those by Veithen, Gonze and Ghosez's formula", "known_error": "In our tests on ten bulk crystals with gaps over 1.5 eV in r²SCAN, a main entry was typically 16% from the measured one and 0.6 to 1.3 times it, but three or four times off against films of AlN and GaN, and other entries were rougher."}, "notes": ["r is in Voigt's notation, with x along a, y along b and z normal to both. Symmetry gives the entries that aren't listed, and all change sign in the inverted crystal.", "Each largest value is over all polarisations of the light and directions of the field. The field's sense, which isn't given, is the one that makes r positive, and its parts' signs follow that.", "A field E changes the refractive index n by −n³rE/2.", "The electrons' and the ions' parts are given for the six largest entries only.", "The remaining notes are on the crystal's structure and ground state.", "The gap in r²SCAN+rVV10 is typically 20 to 30% too narrow, by our tests."], "values": {"largest_r_pm_per_V": 1.87, "largest_n3r_pm_per_V": 28.1, "largest_n3r_over_the_permittivity_along_the_field_pm_per_V": 3.19, "of_the_largest_r": {"light_polarised": "at θ = 47° from z and φ = 84° from x", "field": "at θ = 73° from z and φ = 72° from x", "electrons_part_pm_per_V": 1.5, "ions_part_pm_per_V": 0.37, "clamped_permittivity_along_the_field": 9.49, "vibrations_that_give_most": [{"frequency_cm-1": 53, "part_pm_per_V": 0.87, "kinetic_energy": "82% on Se and 11% on As"}, {"frequency_cm-1": 341, "part_pm_per_V": -0.26, "kinetic_energy": "73% on Al and 25% on As"}]}, "of_the_largest_n3r_over_the_permittivity": {"light_polarised": "at θ = 76° from z and φ = 0° from x", "field": "at θ = 83° from z and φ = 0° from x", "refractive_index": 2.464, "r_pm_per_V": 1.72, "electrons_part_pm_per_V": 2.25, "ions_part_pm_per_V": -0.54, "clamped_permittivity_along_the_field": 8.05, "vibrations_that_give_most": [{"frequency_cm-1": 126, "part_pm_per_V": 0.45, "kinetic_energy": "74% on Se, 14% on As and 13% on Al"}, {"frequency_cm-1": 342, "part_pm_per_V": -0.31, "kinetic_energy": "78% on Al and 16% on As"}]}, "r_pm_per_V": {"r42": 1.69, "r11": -1.5, "r23": 1.06, "r31": 1.02, "r53": 0.89, "r51": -0.78, "r13": -0.58, "r21": 0.34, "r62": 0.27, "r33": -0.24}, "electrons_parts_pm_per_V": {"r42": 1.27, "r11": -2.01, "r23": 1.25, "r31": 0.98, "r53": 0.98, "r51": -0.84}, "ions_parts_pm_per_V": {"r42": 0.42, "r11": 0.52, "r23": -0.19, "r31": 0.04, "r53": -0.09, "r51": 0.06}, "refractive_indices_for_light_polarised": {"at θ = 26° from z and φ = 0° from x": 2.452, "at θ = 64° from z and φ = 180° from x": 2.472, "along b": 2.478}}, "structure": {"cell": {"a": 12.987, "b": 3.879, "c": 6.803, "beta": 99.13}, "sites": [["Al", "2a", 0, 0, 0], ["Al", "2a", 0.2304, 0, 0.7678], ["Al", "2a", 0.4935, 0, 0.5046], ["As", "2a", 0.4221, 0, 0.8142], ["Se", "2a", 0.1805, 0, 0.0788], ["Se", "2a", 0.6808, 0, 0.5493], ["Se", "2a", 0.9248, 0, 0.3109]], "relaxed_in": "r²SCAN+rVV10", "starting_structure": "a calculated one, made by putting other elements into a structure from the Materials Project or the Crystallography Open Database and relaxing it with the learned potential PET-OMat"}, "ground_state": {"method": "r²SCAN+rVV10", "program": "dft", "energy_above_hull_meV_per_atom": 13, "magnetic_order": "none"}, "notes_on_the_results": {"notes": ["The electrons' response keeps r²SCAN's own gap, which is about 1.6 eV on its k-mesh, though a mesh can miss the band edges. The cell is clamped, as above its acoustic resonances, so the part that a piezoelectric strain adds is left out.", "The product n³r is largest for about the same light and field as r.", "The structure was relaxed with older ones. The vibrations and the Born charges have the older ones too."]}, "run_times": {"this_property": ["r²SCAN+rVV10 finite-difference Γ-point phonons with their ground state (7 atoms, 96 k-points): 69 s on 16 vCPUs (AMD EPYC).", "r²SCAN DFPT permittivity and Born charges with their ground state (7 atoms, 96 k-points, 432-point k-mesh for the density and further k-points of its own for the field's response): 39 s on 16 vCPUs (AMD EPYC).", "r²SCAN DFPT Raman tensors and χ⁽²⁾ with their ground state (7 atoms, 144 k-points, further k-points of its own for the field's response): 11 min on 16 vCPUs (Intel Xeon).", "Together these used 3.3 vCPU-hours."]}}